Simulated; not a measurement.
{"formula": "Eu3Mn2AmO8", "space_group": "Amm2", "property": "Bader charges", "method": {"name": "r²SCAN+U (U = 1.7 eV on Mn), with Bader's analysis of the density", "program": "our DFT code", "known_error": "In our tests on over 100 crystals, our DFT code's and VASP's mean charges of an element differed by 0.01 e in the median, and by about 0.3 e at most, in perchlorates, where our DFT code's match a calculation with all the electrons."}, "notes": ["Sites are numbered by element in the order of the structure's list, and are given only where an element's atoms differ by 0.05 e or more.", "A Bader charge is not an oxidation state: in a salt it's usually smaller, and in an alloy it also counts how the atoms share the space.", "Our own script averages the atoms' charges, and gives any maximum of the density on a bond between two like atoms of a non-metal or metalloid to those atoms.", "Electrons between the atoms, as in an electride, count as an atom's unless the density has a maximum there.", "The values leave out spin–orbit coupling.", "The remaining notes are on the crystal's structure and ground state.", "Nearly all the compounds of Am from which the hull is built are copies of like elements' compounds, so a missing competing phase is likelier than usual.", "r²SCAN can make the volume of a compound of divalent Eu 5% too small. It also binds trivalent Eu too weakly, by about 0.6 eV for each Eu atom beyond its usual error, in our test against measurement.", "A partly filled 5f shell has several states in r²SCAN, and a calculation can end in one that is up to 0.1 eV per atom above the lowest, with another gap and another ranking of the magnetic orders. In our tests against measurement, r²SCAN bound trivalent americium too weakly, by about 0.8 eV for each Am atom, and tetravalent by 0.4. So it can make americium divalent where it really isn't.", "The ground state's moments on americium are the spins alone, without the orbital moments that spin–orbit coupling brings. In trivalent americium, the usual kind, the orbital moment cancels the spin, so americium may really have no moment.", "r²SCAN+U can choose the wrong magnetic order, or give one to a crystal that really has none."], "caution": "The crystal's structure or ground state is in some doubt; see the notes after the results.", "values": {"mean_charges_e": {"Eu": 1.81, "Mn": 1.76, "Am": 1.95, "O": -1.36}, "charges_of_unlike_sites_e": {"O1": -1.41, "O2": -1.4, "O3": -1.4, "O4": -1.39, "O5": -1.33}, "mean_basin_volumes_Å3": {"Eu": 16.2, "Mn": 7.3, "Am": 17.9, "O": 12.6}}, "structure": {"cell": {"a": 5.379, "b": 5.38, "c": 12.541}, "sites": [["Eu", "2a", 0, 0, 0.0006], ["Eu", "2a", 0, 0, 0.2866], ["Eu", "2b", 0.5, 0, 0.5], ["Mn", "2a", 0, 0, 0.6421], ["Mn", "2b", 0.5, 0, 0.1435], ["Am", "2b", 0.5, 0, 0.7855], ["O", "2a", 0, 0, 0.4694], ["O", "2a", 0, 0, 0.8175], ["O", "2b", 0.5, 0, 0.3175], ["O", "2b", 0.5, 0, 0.9656], ["O", "8f", 0.2506, 0.2495, 0.6435]], "relaxed_in": "r²SCAN+U (U = 1.7 eV on Mn)", "starting_structure": "a guess, made by putting other elements into another crystal's structure, with its cell estimated from like compounds, by learned potentials and a fit to DFT's volumes"}, "ground_state": {"method": "r²SCAN+U", "program": "our DFT code", "energy_above_hull_meV_per_atom": 30, "magnetic_order": "antiferromagnetic", "kind_of_order_is_decided_in_this_method": false}, "notes_on_the_results": {"notes": ["The remaining notes are on the crystal's structure and ground state.", "Its Eu has a moment of about 6 μB, which marks it as trivalent, or nearly so. The real trivalent ion has no moment in its ground state, since its orbital moment, which is left out here, cancels its spin. r²SCAN+U also puts its one empty majority-spin 4f level at or just above the Fermi level, which closes any real gap or makes it far too narrow.", "r²SCAN puts europium's filled 4f states too high, which often closes a gap. In that functional the crystal's electrons nearly fill whole bands, so the real one may well be a semiconductor. r²SCAN puts the filled 5f levels of americium too high and the empty ones too low, which can close a gap.", "A further run with spin–orbit coupling ended with markedly other moments than the ground state's, which may or may not be the coupling's doing."]}, "run_times": {"this_property": ["Our DFT code, r²SCAN+U single point with Bader charges, with its SCF unconverged (28 atoms, 252 k-points, spin-polarised): 14 min on 16 vCPUs (Intel Xeon).", "Our DFT code, r²SCAN+U single point with Bader charges (28 atoms, 252 k-points, spin-polarised): 32 min on 32 vCPUs (Intel Xeon).", "Together these used 21 vCPU-hours."]}}